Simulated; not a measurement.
{"material": "amorphous Ag₁₄Ga₆Se₈₀", "family": "selector and phase-change alloys", "design": {"base": "Se", "second": "Ag", "second_percent": 14, "third": "Ga", "third_percent": 6, "fourth": null, "fourth_percent": 0}, "nominal_atomic_percent": {"Ag": 14.0, "Ga": 6.0, "Se": 80.0}, "method": "One cell of this glass, which learned potentials quenched from the melt and DFT then relaxed. One cell's values scatter about the glass's. The melts were cooled under a load, which was chosen to bring six trial glasses near their measured densities. So fast a quench leaves more disorder than a real glass has, and the composition may really crystallise or unmix. VASP then calculated the cells in r²SCAN+rVV10 at one k-point, without spin. A cell counts as relaxed if no force is over 0.15 eV/Å. A learned potential proposes how the ions follow a strain or a field, and directions in which it slides are pinned. That can leave one cell's modulus a fifth too high. The moduli are Voigt's averages, an upper bound. Neighbours are counted within 0.4 Å of the sum of their covalent radii but not across four-membered rings, and their means are over the atoms. The mean bond length averages each kind of bond's median. The formation energy is from the elements' crystals and molecules, whose runs had their own cutoff and k-meshes, with no correction. The electrons' responses are plain r²SCAN's. The spectrum is of independent electrons on a finer mesh, with the empty bands raised by HSE06's shift. Tauc's line is fitted where α is 100,000 to 400,000 per cm. The index is at 1550 nm, from that spectrum alone. The index leaves out the defects' absorption, below the Tauc gap or under 0.25 eV in r²SCAN. A nearly gapless cell's index can be a fifth from the others'.", "check_against_measurements": {"summary": "Against measurements on chalcogenide films and glasses, this method's mean error, and its root-mean-square error in a change, were: density 3% low and 4% (32 cases, and 1 with no value); Young's modulus 14% low and 20% (32 cases); index 7% high and 11% (18 cases); dielectric constant κ 4% high and 24% (8 cases, and 2 with no value); Tauc gap 22% low and 29% (27 cases). Over amorphous materials of all sorts, they were 1% high and 2% for 50 bond lengths, and 1% high and 13% for 53 coordination numbers. Between like materials the Tauc gap did no better than predicting no change. There were too few cases to judge dielectric constant κ. No formation energy or thermal conductivity was compared.", "properties": {"density": {"bar": "met", "least_change_taken_as_resolved": "10%"}, "Young's modulus": {"bar": "missed, with an error in a change of 20%, against a bar of 13% and 44% for predicting no change", "least_change_taken_as_resolved": "22%"}, "refractive index": {"bar": "missed, with an error in a change of 11%, against a bar of 3.5% and 22% for predicting no change", "least_change_taken_as_resolved": "13%"}, "mean bond length": {"bar": "missed, with an error in a change of 2.7% among films, against a bar of 2% and 22% for predicting no change", "least_change_taken_as_resolved": "4%"}, "mean coordination number": {"bar": "missed, with an error in a change of 13% (15% among films), against a bar of 10% and 69% for predicting no change", "least_change_taken_as_resolved": "17%"}}, "failed": {"Tauc gap, between like materials": "an error in a change of 29%, against a bar of 9% and 24% for predicting no change"}}, "atoms_in_the_cell": {"Ag": 14, "Ga": 6, "Se": 80}, "density_g_per_cm3": 5.132, "youngs_modulus_gpa": 20.796, "mean_coordination": 2.92, "mean_bond_length_angstrom": 2.517, "formation_energy_ev_per_atom": -0.012, "refractive_index": 3.605, "tauc_gap_ev": 0.817, "bulk_modulus_gpa": 19.854, "shear_modulus_gpa": 7.845, "hse06_gap_between_levels_at_gamma_ev": 0.276, "failures": ["It gave no response to a field. Its gap in r²SCAN is under 0.25 eV, which is too narrow for a finite field."], "structure_from_the_learned_potential": {"cubic_cell_side_angstrom": 13.76, "positions_angstrom": {"Ag": [[5.644, 8.157, 11.806], [12.142, 1.955, 2.58], [3.335, 11.017, 6.526], [1.051, 7.582, 2.469], [11.588, 4.948, 13.357], [10.746, 7.315, 1.184], [3.272, 0.913, 2.058], [1.009, 0.909, 11.551], [10.618, 1.448, 12.737], [11.35, 6.267, 3.898], [5.295, 3.14, 12.494], [1.561, 3.144, 13.477], [5.021, 3.252, 4.115], [13.133, 8.58, 11.554]], "Ga": [[9.634, 13.653, 4.966], [8.201, 11.469, 10.5], [12.99, 1.169, 6.783], [6.294, 10.1, 7.723], [1.554, 4.168, 4.071], [8.221, 11.162, 13.59]], "Se": [[2.921, 5.064, 10.141], [12.943, 2.83, 12.245], [5.423, 3.582, 7.374], [11.629, 6.443, 11.271], [2.372, 6.556, 6.902], [9.099, 3.993, 0.022], [4.031, 4.715, 1.635], [4.054, 12.828, 0.367], [2.213, 8.862, 11.913], [11.173, 9.648, 3.066], [3.529, 8.132, 3.199], [5.579, 13.558, 9.041], [0.485, 5.611, 10.305], [3.292, 5.642, 4.976], [6.482, 4.626, 9.301], [1.199, 13.152, 9.323], [6.595, 4.712, 5.618], [8.3, 9.02, 5.065], [0.862, 4.959, 1.874], [0.088, 13.032, 3.997], [8.22, 11.379, 2.222], [0.543, 3.196, 7.115], [9.903, 5.994, 6.134], [8.837, 4.07, 2.38], [6.249, 13.325, 13.079], [13.557, 13.418, 13.744], [12.805, 8.375, 4.212], [8.813, 3.853, 5.661], [6.68, 1.668, 0.425], [6.427, 10.649, 11.943], [11.42, 5.454, 7.81], [3.729, 1.562, 11.058], [12.132, 0.702, 9.031], [7.771, 1.089, 6.034], [13.326, 4.443, 5.364], [10.096, 10.149, 9.851], [1.31, 10.811, 12.886], [3.131, 2.908, 9.246], [8.984, 13.593, 2.561], [0.834, 1.244, 1.391], [7.472, 6.436, 11.459], [4.309, 13.61, 7.081], [7.424, 8.195, 8.618], [2.651, 2.079, 4.306], [9.637, 10.052, 6.687], [8.966, 13.047, 12.176], [13.362, 9.045, 6.882], [13.112, 11.694, 9.485], [0.624, 13.0, 6.35], [12.256, 4.544, 2.083], [11.315, 13.71, 1.089], [5.796, 1.195, 2.571], [11.299, 1.668, 5.099], [3.968, 8.143, 9.516], [3.766, 8.02, 13.618], [10.908, 11.872, 5.886], [10.008, 6.068, 9.653], [11.075, 10.3, 12.013], [5.878, 0.052, 5.146], [2.767, 12.483, 12.136], [5.419, 7.161, 7.894], [6.164, 10.015, 5.318], [13.291, 3.493, 9.956], [3.431, 4.879, 12.993], [5.178, 6.636, 2.223], [13.163, 8.271, 0.513], [1.772, 8.751, 6.102], [9.632, 2.68, 10.393], [7.006, 5.118, 13.291], [7.272, 2.669, 10.441], [0.308, 9.559, 9.258], [9.825, 0.964, 8.739], [4.204, 10.453, 8.951], [8.846, 6.386, 2.725], [9.493, 9.052, 13.218], [7.469, 12.186, 8.29], [12.489, 10.423, 1.284], [3.966, 9.792, 1.499], [3.586, 11.669, 3.999], [1.388, 11.267, 3.258]]}}, "structure_relaxed_by_dft": {"cubic_cell_side_angstrom": 13.87, "positions_angstrom": {"Ag": [[5.718, 8.268, 11.898], [12.788, 1.545, 2.934], [3.397, 11.063, 6.463], [0.966, 7.52, 2.618], [11.712, 4.83, 13.56], [11.118, 7.235, 1.11], [3.2, 0.986, 1.949], [0.421, 0.794, 11.167], [11.026, 1.048, 12.778], [11.476, 6.037, 3.948], [5.246, 3.464, 12.852], [1.497, 3.26, 13.381], [4.767, 3.06, 4.645], [13.221, 8.664, 11.556]], "Ga": [[9.748, 13.787, 4.962], [8.283, 11.551, 10.691], [13.084, 1.205, 6.808], [6.413, 10.267, 7.861], [1.499, 4.238, 4.093], [8.396, 11.235, 13.773]], "Se": [[2.917, 5.009, 9.85], [12.884, 2.849, 12.271], [5.54, 3.594, 7.61], [11.66, 6.565, 11.642], [2.474, 6.709, 6.902], [9.106, 3.976, 0.014], [3.83, 4.851, 1.372], [4.015, 12.951, 0.353], [2.232, 8.971, 11.874], [11.35, 9.633, 3.036], [3.502, 8.159, 3.139], [6.024, 0.17, 8.838], [0.596, 5.576, 10.423], [3.313, 5.662, 4.984], [6.597, 4.668, 9.543], [1.169, 13.146, 9.221], [6.596, 4.645, 5.762], [8.373, 9.123, 5.11], [0.735, 4.901, 1.85], [13.736, 12.916, 4.069], [8.226, 11.614, 2.294], [0.636, 3.157, 7.135], [9.986, 6.048, 6.304], [8.939, 4.102, 2.356], [6.201, 13.442, 13.209], [13.734, 13.509, 13.514], [12.835, 8.247, 4.268], [8.868, 3.947, 5.751], [6.65, 1.73, 0.35], [6.522, 10.743, 12.172], [11.478, 5.392, 7.98], [3.408, 1.843, 11.922], [12.085, 0.685, 9.004], [7.821, 1.091, 5.9], [13.502, 4.624, 5.535], [10.161, 10.205, 10.005], [1.322, 10.954, 12.828], [3.147, 2.692, 9.739], [9.109, 13.818, 2.472], [0.759, 1.179, 1.148], [7.555, 6.537, 11.668], [4.512, 13.68, 7.168], [7.526, 8.348, 8.799], [2.421, 2.037, 4.193], [9.776, 10.121, 6.681], [8.998, 13.17, 12.353], [13.471, 9.011, 6.89], [13.19, 11.685, 9.466], [0.748, 13.24, 6.31], [12.322, 4.214, 2.176], [11.213, 13.764, 1.342], [5.679, 1.553, 2.475], [11.4, 1.734, 5.127], [4.069, 8.278, 9.599], [3.721, 8.132, 13.628], [11.005, 11.963, 5.829], [10.187, 6.033, 9.92], [11.225, 10.415, 12.121], [5.843, 0.201, 5.022], [2.875, 12.591, 12.171], [5.552, 7.26, 8.045], [6.274, 10.225, 5.462], [13.386, 3.556, 9.924], [3.337, 5.256, 12.899], [5.121, 6.583, 2.247], [13.482, 8.294, 0.472], [1.798, 8.858, 6.111], [9.736, 2.652, 10.619], [7.07, 5.299, 13.542], [7.384, 2.794, 10.788], [0.325, 9.571, 9.258], [9.808, 1.185, 8.734], [4.223, 10.585, 8.915], [9.149, 6.44, 2.637], [9.701, 9.196, 13.435], [7.701, 12.308, 8.442], [12.782, 10.397, 1.313], [3.908, 9.858, 1.468], [3.583, 11.969, 4.06], [1.498, 11.493, 3.102]]}}, "run_times": ["melt and quench on the learned potential PET-MAD-S 1.6 (with VASP's single points, to correct its pressure), 6 runs (100 atoms): 5,166 to 6,651 s each on 4 vCPUs (AMD EPYC).", "r²SCAN+rVV10 relaxation in VASP, 6 runs (100 atoms): 684 to 2,352 s each on 16 vCPUs (AMD EPYC, Intel Xeon).", "a step, with no result, 4 runs: 122 to 169 s each on 16 vCPUs (AMD EPYC).", "r²SCAN+rVV10 elastic constants in VASP, 6 runs (100 atoms): 936 to 1,702 s each on 16 vCPUs (AMD EPYC, Intel Xeon).", "HSE06 levels in VASP, 4 runs (100 atoms): 246 to 345 s each on 16 vCPUs (AMD EPYC, Intel Xeon).", "r²SCAN optical spectrum in VASP, 4 runs (100 atoms): 808 to 971 s each on 16 vCPUs (AMD EPYC, Intel Xeon)."]}